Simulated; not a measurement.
{"material": "P2₁/c La₂SiO₅(010) on Fm-3m Pt(111), which rearranged", "what": "A dielectric film's permittivity, and the inverse capacitance of its ideal interface, calculated in r²SCAN+rVV10", "check_against_measurements": "The interface capacitance from this method failed its check against measurements, so it is only an ideal, abrupt interface's and shouldn't be taken for a real device's. On six measured capacitors it did worse than guessing, being about 60 m²/F too low for two of amorphous Al₂O₃, for which sapphire stood in, and from 7 too low to 9 too high for the others. The permittivities were far better than guessing, but also missed the bars that were set beforehand: the static one through a few crystals with soft modes, and the electronic one narrowly.", "cell": {"method": "Both lattices are from r²SCAN+rVV10 in VASP, and the electrode is strained to fit the film. This is the pair's smallest fit, whose faces needn't be those that would grow. The learned potential PET-MAD, with D3's dispersion, relaxed 32 placings and chose the endings and how the two lie. r²SCAN+rVV10 in our DFT code then relaxed the stack to 0.01 eV/Å, within any symmetry that it nearly had, and with the electrode's last 3 Å held where that potential left it. The DFT runs have no spin. It wasn't searched for unstable modes, and nothing tests whether the two would react.", "film": {"bulk_lattice_lengths_A": [9.279, 7.502, 7.012], "atoms": 112, "thickness_between_outer_atoms_A": 25.9, "plane_at_the_interface_before_relaxing": "1 O"}, "electrode": {"bulk_lattice_lengths_A": [3.935, 3.935, 3.935], "atoms": 50, "thickness_between_outer_atoms_A": 9.7, "plane_at_the_interface_before_relaxing": "10 Pt", "strain_in_the_plane": "−3.4% and −4.8%"}, "shortest_distance_across": "2.04 Å, from the electrode's Pt to the film's O"}, "warnings": ["Some of these results are doubtful; see the notes after them."], "definitions": "The permittivity is along the film's normal. For a film of thickness t, 1/C per area is t/(ε ε₀) plus this one interface's inverse capacitance, and a capacitor's other interface adds its own. t counts from where the film would begin if all its atoms had the density of its middle, and each Å by which that plane is moved into the film adds 11.29/ε m²/F. A negative value only means that the film acts thinner than t. The added oxide thickness is the same quantity in Å of SiO₂. The electrode's imperfect screening is included. A small part of that, the Fermi level's rise within its bands, was worked out from its levels outside the program. Here t counts from 1.78 Å above the electrode's highest atom. Our DFT code's own output counts t from the input's dielectric_boundary, midway between the two sides, and lacks that small part, so it prints another value.", "with_relaxed_ions": {"method": "r²SCAN+rVV10, on 4×3 k-points with 0.15 eV of Gaussian smearing. A charged sheet over the film draws in 3×10¹² electrons per cm², and the values come from a straight line through the potential's change in the film. The ions relax in its field, at 0 K, with the film free along its normal and in shear but clamped in its plane. Constant forces cancel those that the first relaxation left.", "program": "Our DFT code (PAW, 500 eV)", "known_error": "The permittivity was a median of 4% from measurements at room temperature, on 39 crystals, but four of the five measured above 30 came out 18 to 110% too high. The inverse capacitance failed its check, and in trials on about 40 stacks a thicker film, a tighter relaxation or an electrode's finer k-mesh moved it by up to 0.8 m²/F, but for one that then fell into another structure.", "warnings": ["Some of these results are doubtful; see the notes after them."], "errors_from_the_lines_bend_and_any_leak_alone": {"permittivity": 0.4, "inverse_capacitance_m2_per_F": 0.3}, "static_permittivity": 14.7, "inverse_interface_capacitance_m2_per_F": -3.3, "added_oxide_thickness_A": -1.1, "notes_on_the_results": {"warnings": ["The gate stack's results may be inaccurate because the permittivity varies by 2.7% near the middle of the film. Use a thicker film of one material.", "Relaxing the ions changes the inverse capacitance by 5 m²/F. So large a step can come from a soft shift of the whole film, which depends on this cell's own bonding."]}}, "with_frozen_ions": {"method": "r²SCAN+rVV10, on 4×3 k-points with 0.15 eV of Gaussian smearing. A charged sheet over the film draws in 3×10¹² electrons per cm², and the values come from a straight line through the potential's change in the film. The ions are frozen.", "program": "Our DFT code (PAW, 500 eV)", "known_error": "The permittivity was 5% too high on average, against 36 measured crystals. This inverse capacitance wasn't compared with measurements. A k-mesh twice as fine moved it by up to 0.3 m²/F on ten electrodes. VASP repeated it within 0.5 on five of the six stacks that had a value in both codes.", "errors_from_the_lines_bend_and_any_leak_alone": {"permittivity": 0.01, "inverse_capacitance_m2_per_F": 0.1}, "electronic_permittivity": 3.66, "inverse_interface_capacitance_m2_per_F": 1.7, "added_oxide_thickness_A": 0.6}, "bulk_crystal": {"method": "The dielectric response of the film's bulk crystal in r²SCAN+rVV10, along the film's normal, at 0 K and in a fixed cell", "program": "our DFT code", "known_error": "Against measurements, the electronic value was 5% too high on average (41 crystals). The static one was a median of 5% off (43), but up to 60% too high where a mode is soft, and over three times too high in rutile.", "pressure_at_this_lattice_GPa": 0.1, "static_permittivity": 14.5, "electronic_permittivity": 3.65}, "structure": {"about": "As relaxed above. The first 112 atoms are the film's.", "cell_in_the_plane_A": [[7.012, 0.0], [-2.962, 8.794]], "symbols": "O La O O La Si O O O O Si La O O La O O La O O La Si O O O O Si La O O La O O La O O La Si O O O O Si La O O La O O La O O La Si O O O O Si La O O La O O La O O La Si O O O O Si La O O La O O La O O La Si O O O O Si La O O La O O La O O La Si O O O O Si La O O La O Pt Pt Pt Pt Pt Pt Pt Pt Pt Pt Pt Pt Pt Pt Pt Pt Pt Pt Pt Pt Pt Pt Pt Pt Pt Pt Pt Pt Pt Pt Pt Pt Pt Pt Pt Pt Pt Pt Pt Pt Pt Pt Pt Pt Pt Pt Pt Pt Pt Pt", "positions_A": "-0.11 3.88 43.54; 1.08 5.61 42.50; -0.04 1.22 42.76; 1.17 7.93 42.74; -0.97 8.74 42.65; -0.22 2.79 42.38; -1.07 6.41 42.19; 3.43 5.54 41.92; 0.97 3.26 41.32; 5.44 2.79 41.39; 4.69 6.24 41.16; 5.30 0.31 41.09; 2.96 1.10 40.95; 4.46 7.84 40.79; 3.24 3.54 40.49; 4.98 5.36 39.83; 1.41 5.39 39.93; -0.32 3.54 39.16; 1.10 7.93 39.11; 6.51 1.15 39.05; 1.73 0.23 39.00; 1.25 6.36 38.66; 1.87 2.73 38.51; 4.35 3.28 38.26; 0.00 5.82 37.76; 2.49 6.35 37.58; 3.07 2.74 37.39; 2.58 8.84 37.19; -2.17 7.95 37.14; 3.24 1.15 37.04; 4.70 5.53 36.92; 2.86 3.69 36.12; -0.63 3.73 36.22; 1.19 5.53 35.46; 6.76 1.20 35.35; 1.35 7.94 35.28; -0.93 8.82 35.24; -0.43 2.78 34.94; -1.02 6.35 34.84; 3.51 5.77 34.61; 0.82 3.34 34.05; 5.35 2.74 33.84; 4.78 6.32 33.73; 5.26 0.26 33.42; 2.99 1.15 33.38; -2.42 7.90 33.33; 3.15 3.57 33.19; 4.99 5.36 32.46; 1.49 5.37 32.47; -0.35 3.58 31.74; 1.09 7.90 31.59; 6.50 1.15 31.55; 1.76 0.26 31.51; 1.27 6.32 31.19; 1.85 2.74 31.10; 4.33 3.34 30.87; 0.01 5.76 30.32; 2.49 6.35 30.08; 3.07 2.78 30.00; 2.58 8.83 29.68; -2.16 7.94 29.64; 3.25 1.20 29.59; 4.69 5.52 29.44; 2.85 3.72 28.72; -0.65 3.73 28.73; 1.19 5.53 27.99; 6.76 1.20 27.86; 1.35 7.95 27.80; -0.92 8.83 27.77; -0.44 2.78 27.46; -1.01 6.35 27.34; 3.53 5.76 27.14; 0.83 3.33 26.58; 5.36 2.75 26.35; 4.78 6.32 26.25; 5.27 0.28 25.94; 2.99 1.16 25.91; -2.42 7.90 25.85; 3.15 3.57 25.73; 4.97 5.38 24.96; 1.48 5.41 25.06; -0.35 3.57 24.26; 1.10 7.95 24.14; 6.51 1.15 24.06; 1.76 0.26 24.01; 1.27 6.36 23.79; 1.85 2.75 23.62; 4.33 3.29 23.43; -0.01 5.82 22.92; 2.48 6.37 22.67; 3.08 2.75 22.53; 2.61 8.87 22.18; -2.18 7.93 22.16; 3.24 1.18 22.09; 4.67 5.54 22.05; 2.91 3.74 21.27; -0.62 3.71 21.41; 1.13 5.54 20.69; -0.11 1.23 20.39; 1.38 7.96 20.28; -0.92 8.78 20.17; -0.38 2.83 20.06; -1.10 6.30 19.89; 3.38 5.81 19.73; 0.87 3.54 19.28; 5.32 2.69 19.11; 4.64 6.32 18.84; 5.33 0.34 18.51; 3.13 1.12 18.50; 4.52 7.86 18.33; 3.16 3.41 18.59; 4.74 5.19 17.68; 3.62 3.63 6.00; -1.39 5.98 8.44; 4.38 5.48 10.86; 3.15 5.03 13.29; 2.45 7.16 15.70; -0.89 4.51 6.00; 1.12 6.86 8.44; -0.13 6.35 10.82; -1.36 5.90 13.25; -2.04 8.05 15.75; 5.61 1.87 6.00; 0.60 4.22 8.44; -0.63 3.71 10.80; 5.15 3.26 13.17; 4.47 5.40 15.67; 2.14 8.03 6.00; 0.09 1.58 8.44; 5.85 1.07 10.82; 4.61 0.63 13.21; 3.95 2.74 15.60; 1.62 5.39 6.00; 3.62 7.74 8.44; 2.39 7.23 10.85; 1.15 6.78 13.20; 3.43 0.15 15.70; 1.11 2.75 6.00; 3.11 5.10 8.44; 1.89 4.60 10.84; 0.64 4.15 13.18; -0.02 6.29 15.63; 0.60 0.11 6.00; 2.60 2.46 8.44; 1.36 1.96 10.80; 0.13 1.51 13.16; -0.54 3.64 15.59; 4.13 6.27 6.00; -0.88 8.62 8.44; -2.12 8.11 10.85; 3.65 7.68 13.27; 5.95 1.02 15.60; 3.10 0.99 6.00; 5.11 3.34 8.44; 3.87 2.83 10.82; 2.63 2.39 13.19; 1.93 4.53 15.70; -0.37 7.15 6.00; 4.59 0.70 8.44; 3.34 0.19 10.85; -0.86 8.54 13.27; 1.44 1.89 15.65"}, "notes_on_the_results": {"warnings": ["The electrode's bonds have changed by 0.16 Å rms since it was joined, so it may no longer have the named structure."]}, "run_times": ["structure search with the learned potential PET-MAD and D3 (162 atoms): 385 s on 16 vCPUs (Intel Xeon).", "r²SCAN+rVV10 relaxation of the stack in our DFT code (162 atoms): 874 s on 32 vCPUs (AMD EPYC).", "r²SCAN+rVV10 gating of the stack with frozen ions in our DFT code (162 atoms): 799 s on 32 vCPUs (AMD EPYC).", "r²SCAN+rVV10 gating of the stack with relaxed ions in our DFT code (162 atoms): 3,201 s on 60 vCPUs (Intel Xeon).", "r²SCAN+rVV10 dielectric response of the bulk crystal in our DFT code (32 atoms): 319 s on 16 vCPUs (AMD EPYC)."]}